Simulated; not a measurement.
{"formula": "LuNi", "space_group": "Pnma", "property": "relaxed structure and ground state", "method": {"name": "LAK", "program": "VASP 6.6.1", "in_general": "The crystal is relaxed with density functional theory in VASP, a plane-wave PAW code, using LAK, a meta-GGA functional, with spin. DFT starts from a learned potential's guess (PET-MAD or PET-OMat) where that lies near the starting structure, and from the starting structure too where the guess goes far. A few collinear magnetic orders are tried wherever a moment survives, and the relaxation keeps the starting symmetry unless such an order lowers it. All this is at 0 K, for perfectly ordered crystals, without zero-point energy, spin–orbit coupling, a Hubbard U or long-range dispersion forces. VASP gives the energies, forces and stresses, and our own optimiser moves the atoms and the cell, with the stress corrected for the finite cutoff."}, "values": {"volume_Å3_per_atom": 19.37, "density_g_per_cm3": 10.02, "formation_energy_eV_per_atom": -0.342, "band_gap_eV": 0.0, "magnetic_order": "none"}, "structure": {"cell": {"a": 7.024, "b": 4.077, "c": 5.411}, "sites": [["Lu", "4c", 0.1793, 0.25, 0.1317], ["Ni", "4c", 0.035, 0.25, 0.6245]], "relaxed_in": "LAK", "starting_structure": "a calculated one from the Materials Project", "before_relaxation": {"space_group": "Pnma", "cell": {"a": 6.887, "b": 4.015, "c": 5.297}, "sites": [["Lu", "4c", 0.1798, 0.25, 0.1321], ["Ni", "4c", 0.0355, 0.25, 0.626]]}}, "notes_on_the_results": {"notes": ["Relaxed LuNi: space group Pnma, 8 atoms in the primitive cell, 19.37 Å³ per atom, 10.02 g/cm³", "Neighbours: Lu has 7 Ni (1 at 2.85, 5 at 2.86 and 1 at 2.93 Å) and 6 Lu (4 at 3.53 and 2 at 3.54 Å). Ni has 2 Ni at 2.49 Å (110° apart) and 7 Lu (1 at 2.85, 5 at 2.86 and 1 at 2.93 Å).", "Formation energy: −0.342 eV per atom, from hcp Lu (space group P6_3/mmc, ferromagnetic in LAK, unlike the real metal) and ferromagnetic fcc Ni (space group Fm-3m).", "Magnetism: no moments. No lower state came from starting with parallel spins.", "Band gap (LAK): none, so it is a metal. The density of states at the Fermi level, averaged over about 0.1 eV, is 0.58 per eV per atom."]}, "run_times": {"this_calculation": ["VASP, LAK single point, 3 runs (8 atoms, light settings): from 5.9 min (160 k-points) to 18 min (160 k-points, spin-polarised) on 4 vCPUs, summing to 30 min.", "VASP, LAK single point (8 atoms, 280 k-points): 6.1 min on 16 vCPUs (AMD EPYC).", "The learned potential PET-OMat, finite-difference Hessian to precondition DFT's relaxation (8 atoms): 7 s on 4 vCPUs (Intel Xeon).", "VASP, LAK relaxation (8 atoms, 120 k-points, 6 steps): 32 min on 16 vCPUs (AMD EPYC).", "VASP, LAK single point with band energies (8 atoms, 280 k-points, bands at 162 k-points): 11 min on 16 vCPUs (Intel Xeon).", "Together these used 15 vCPU-hours."]}}